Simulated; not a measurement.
{"material": "amorphous Al₀.₉Nb₀.₁O₁.₆ on 4H-SiC", "family": "amorphous insulators on GaN and silicon carbide", "design": {"channel": "4H-SiC", "host": "Al", "guest": "Nb", "share": 0.1, "nitrogen": 0}, "what": "one periodic stack of amorphous Al₀.₉Nb₀.₁O₁.₆ and 4H-SiC(0001), with two interfaces", "formula": "Al38Nb4C120H24O79Si120", "method": "Quenched from the melt with the learned potential PET-MAD, and partly relaxed in r²SCAN with the channel's inner planes held. The barriers use this stack's line-up, HSE06 edges for the channel, and dielectric-dependent PBE0 edges for the vibrating glass. The channel is two mirrored halves, whose backs are capped with hydrogen and face each other across a gap.", "check_against_measurements": {"summary": "Barriers for holes were compared with 18 photoemission values from three groups, mostly of simple oxides on GaN. A change of insulator within one group's values was 0.63 eV off, against 1.03 eV for predicting no change, but among the metal oxides alone it was hardly better than predicting no change. Barriers for electrons failed the same check (1.6 eV off, no better than no change), and oxynitrides, the interface's own dipole and the other properties are unchecked.", "properties": {"barrier for holes": {"bar": "missed, with an error in a change of 0.63 eV, where 0.5 was allowed and predicting no change gives 1.03", "least_change_taken_as_resolved": "0.65 eV"}}, "failed": {"barrier for electrons": "an error in a change of 1.63 eV, against a bar of 0.50 and 1.60 for predicting no change"}}, "known_limit": "Against 12 measured cases on GaN and SiC, ten of this method's conduction edges were within about 0.8 eV, as often high as low. MgO's was about 3 eV too low, and that of an oxide of Al and Ti 1.5 eV too high. So a change in the barrier for electrons between insulators was no better than predicting none.", "caveats": ["By our own rule, a cell is partly crystallised if its cations' strongest Bragg peak is over half a perfect crystal's. Glassy ones have 0.15 to 0.4 of it, and some lie between.", "The hybrid's gaps of these glasses can miss those of real films by about 2 eV either way. Silica's is 9.9 eV against a measured 8.9 (Afanas'ev and Stesmans, 2000), and MgO's barriers on GaN are 2.3 eV for holes and 0.1 for electrons, against a measured 1.2 and 2.8 (Supardan and colleagues, 2019)."], "against_photoemission": "This very pair wasn't compared. In the check's Al₂O₃ on 4H-SiC, the insulator's conduction edge over the channel's valence edge is 0.82 eV below one group's measured value, and the barrier for holes is 0.71 eV above one group's measured value. This design may miss by another amount.", "quench_ps": 13.8, "partly_crystallised": false, "strongest_bragg_peak_of_the_cations": 0.169, "barriers_ev": {"electrons": 0.592, "holes": 3.195}, "r2scan_gap_at_one_k_point_ev": 2.231, "largest_force_left_ev_angstrom": 0.092, "structure_from_learned_potential": {"lattice_angstrom": [[9.228, 5.328, 0.0], [-9.228, 5.328, 0.0], [0.0, 0.0, 44.626]], "sites_fractional": [["Si", 0.998, 0.5026, 0.6143], ["Si", 0.1626, 0.8447, 0.6163], ["Si", 0.9948, 0.0015, 0.613], ["Si", 0.1644, 0.3344, 0.6153], ["Si", 0.3338, 0.6676, 0.6149], ["Si", 0.336, 0.1715, 0.6128], ["Si", 0.5009, 0.5034, 0.6139], ["Si", 0.6664, 0.8402, 0.615], ["Si", 0.4968, 0.0037, 0.6138], ["Si", 0.6672, 0.3362, 0.613], ["Si", 0.8339, 0.6667, 0.6147], ["Si", 0.8285, 0.1705, 0.6128], ["C", 0.1666, 0.6727, 0.6027], ["C", 0.3318, 0.0022, 0.5997], ["C", 0.1653, 0.1691, 0.6005], ["C", 0.3305, 0.5003, 0.6004], ["C", 0.4978, 0.8356, 0.6007], ["C", 0.5028, 0.3386, 0.5992], ["C", 0.6681, 0.6725, 0.6011], ["C", 0.8303, 0.0046, 0.5995], ["C", 0.6628, 0.1683, 0.5992], ["C", 0.8332, 0.5014, 0.5992], ["C", 0.9961, 0.8352, 0.5996], ["C", 0.9995, 0.3359, 0.6003], ["Si", 0.1667, 0.6682, 0.5588], ["Si", 0.3327, 0.9998, 0.5577], ["Si", 0.1664, 0.1673, 0.5579], ["Si", 0.3324, 0.4997, 0.558], ["Si", 0.4995, 0.8334, 0.558], ["Si", 0.5008, 0.3344, 0.5574], ["Si", 0.6673, 0.6681, 0.5583], ["Si", 0.8325, 0.0003, 0.5574], ["Si", 0.6657, 0.1668, 0.5572], ["Si", 0.8333, 0.5002, 0.5575], ["Si", 0.9993, 0.8333, 0.5578], ["Si", 0.0002, 0.3338, 0.5578], ["C", 0.1667, 0.5, 0.5437], ["C", 0.3333, 0.8333, 0.5437], ["C", 0.1667, 1.0, 0.5437], ["C", 0.3333, 0.3333, 0.5437], ["C", 0.5, 0.6667, 0.5437], ["C", 0.5, 0.1667, 0.5437], ["C", 0.6667, 0.5, 0.5437], ["C", 0.8333, 0.8333, 0.5437], ["C", 0.6667, 1.0, 0.5437], ["C", 0.8333, 0.3333, 0.5437], ["C", 0.0, 0.6667, 0.5437], ["C", 0.0, 0.1667, 0.5437], ["Si", 0.1667, 0.5, 0.5012], ["Si", 0.3333, 0.8333, 0.5012], ["Si", 0.1667, 1.0, 0.5012], ["Si", 0.3333, 0.3333, 0.5012], ["Si", 0.5, 0.6667, 0.5012], ["Si", 0.5, 0.1667, 0.5012], ["Si", 0.6667, 0.5, 0.5012], ["Si", 0.8333, 0.8333, 0.5012], ["Si", 0.6667, 1.0, 0.5012], ["Si", 0.8333, 0.3333, 0.5012], ["Si", 0.0, 0.6667, 0.5012], ["Si", 0.0, 0.1667, 0.5012], ["C", 0.1667, 0.6667, 0.4871], ["C", 0.3333, 0.0, 0.4871], ["C", 0.1667, 0.1667, 0.4871], ["C", 0.3333, 0.5, 0.4871], ["C", 0.5, 0.8333, 0.4871], ["C", 0.5, 0.3333, 0.4871], ["C", 0.6667, 0.6667, 0.4871], ["C", 0.8333, 0.0, 0.4871], ["C", 0.6667, 0.1667, 0.4871], ["C", 0.8333, 0.5, 0.4871], ["C", 0.0, 0.8333, 0.4871], ["C", 0.0, 0.3333, 0.4871], ["Si", 0.1667, 0.6667, 0.4448], ["Si", 0.3333, 0.0, 0.4448], ["Si", 0.1667, 0.1667, 0.4448], ["Si", 0.3333, 0.5, 0.4448], ["Si", 0.5, 0.8333, 0.4448], ["Si", 0.5, 0.3333, 0.4448], ["Si", 0.6667, 0.6667, 0.4448], ["Si", 0.8333, 0.0, 0.4448], ["Si", 0.6667, 0.1667, 0.4448], ["Si", 0.8333, 0.5, 0.4448], ["Si", 0.0, 0.8333, 0.4448], ["Si", 0.0, 0.3333, 0.4448], ["C", 1.0, 0.5, 0.4308], ["C", 0.1667, 0.8333, 0.4308], ["C", 0.0, 0.0, 0.4308], ["C", 0.1667, 0.3333, 0.4308], ["C", 0.3333, 0.6667, 0.4308], ["C", 0.3333, 0.1667, 0.4308], ["C", 0.5, 0.5, 0.4308], ["C", 0.6667, 0.8333, 0.4308], ["C", 0.5, 1.0, 0.4308], ["C", 0.6667, 0.3333, 0.4308], ["C", 0.8333, 0.6667, 0.4308], ["C", 0.8333, 0.1667, 0.4308], ["Si", 1.0, 0.5, 0.3884], ["Si", 0.1667, 0.8333, 0.3884], ["Si", 0.0, 0.0, 0.3884], ["Si", 0.1667, 0.3333, 0.3884], ["Si", 0.3333, 0.6667, 0.3884], ["Si", 0.3333, 0.1667, 0.3884], ["Si", 0.5, 0.5, 0.3884], ["Si", 0.6667, 0.8333, 0.3884], ["Si", 0.5, 1.0, 0.3884], ["Si", 0.6667, 0.3333, 0.3884], ["Si", 0.8333, 0.6667, 0.3884], ["Si", 0.8333, 0.1667, 0.3884], ["C", 0.1667, 0.6667, 0.3743], ["C", 0.3333, 0.0, 0.3743], ["C", 0.1667, 0.1667, 0.3743], ["C", 0.3333, 0.5, 0.3743], ["C", 0.5, 0.8333, 0.3743], ["C", 0.5, 0.3333, 0.3743], ["C", 0.6667, 0.6667, 0.3743], ["C", 0.8333, 0.0, 0.3743], ["C", 0.6667, 0.1667, 0.3743], ["C", 0.8333, 0.5, 0.3743], ["C", 0.0, 0.8333, 0.3743], ["C", 0.0, 0.3333, 0.3743], ["H", 0.1667, 0.6667, 0.3503], ["H", 0.3333, 0.0, 0.3503], ["H", 0.1667, 0.1667, 0.3503], ["H", 0.3333, 0.5, 0.3503], ["H", 0.5, 0.8333, 0.3503], ["H", 0.5, 0.3333, 0.3503], ["H", 0.6667, 0.6667, 0.3503], ["H", 0.8333, 0.0, 0.3503], ["H", 0.6667, 0.1667, 0.3503], ["H", 0.8333, 0.5, 0.3503], ["H", 0.0, 0.8333, 0.3503], ["H", 0.0, 0.3333, 0.3503], ["Si", 0.0019, 0.5038, 0.9999], ["Si", 0.1718, 0.8363, 0.0007], ["Si", 0.0013, 0.9999, 0.9983], ["Si", 0.1719, 0.3418, 0.9988], ["Si", 0.3359, 0.67, 0.9998], ["Si", 0.339, 0.1729, 0.0], ["Si", 0.498, 0.505, 0.0018], ["Si", 0.669, 0.842, 0.9982], ["Si", 0.501, 0.005, 0.0004], ["Si", 0.6658, 0.3379, 0.0002], ["Si", 0.8337, 0.6646, 0.0005], ["Si", 0.8383, 0.1745, 0.9995], ["C", 0.1695, 0.6698, 0.0139], ["C", 0.3349, 0.0031, 0.0143], ["C", 0.1681, 0.1698, 0.0123], ["C", 0.3343, 0.5058, 0.015], ["C", 0.5013, 0.8376, 0.0136], ["C", 0.5013, 0.3386, 0.0152], ["C", 0.6705, 0.6738, 0.0132], ["C", 0.8372, 0.0049, 0.0131], ["C", 0.6678, 0.1707, 0.0136], ["C", 0.8348, 0.501, 0.0147], ["C", 0.0022, 0.8331, 0.0131], ["C", 0.0033, 0.3384, 0.0136], ["Si", 0.1672, 0.6671, 0.0564], ["Si", 0.3337, 0.0004, 0.0566], ["Si", 0.1666, 0.1674, 0.0555], ["Si", 0.3332, 0.5009, 0.0567], ["Si", 0.5003, 0.8339, 0.0561], ["Si", 0.5001, 0.334, 0.0568], ["Si", 0.6677, 0.6685, 0.0561], ["Si", 0.8341, 0.0008, 0.0557], ["Si", 0.6668, 0.1673, 0.0562], ["Si", 0.8334, 0.4999, 0.0567], ["Si", 0.0002, 0.8331, 0.0562], ["Si", 0.0005, 0.3339, 0.056], ["C", 0.1667, 0.5, 0.0704], ["C", 0.3333, 0.8333, 0.0704], ["C", 0.1667, 1.0, 0.0704], ["C", 0.3333, 0.3333, 0.0704], ["C", 0.5, 0.6667, 0.0704], ["C", 0.5, 0.1667, 0.0704], ["C", 0.6667, 0.5, 0.0704], ["C", 0.8333, 0.8333, 0.0704], ["C", 0.6667, 1.0, 0.0704], ["C", 0.8333, 0.3333, 0.0704], ["C", 0.0, 0.6667, 0.0704], ["C", 0.0, 0.1667, 0.0704], ["Si", 0.1667, 0.5, 0.1128], ["Si", 0.3333, 0.8333, 0.1128], ["Si", 0.1667, 1.0, 0.1128], ["Si", 0.3333, 0.3333, 0.1128], ["Si", 0.5, 0.6667, 0.1128], ["Si", 0.5, 0.1667, 0.1128], ["Si", 0.6667, 0.5, 0.1128], ["Si", 0.8333, 0.8333, 0.1128], ["Si", 0.6667, 1.0, 0.1128], ["Si", 0.8333, 0.3333, 0.1128], ["Si", 0.0, 0.6667, 0.1128], ["Si", 0.0, 0.1667, 0.1128], ["C", 0.1667, 0.6667, 0.127], ["C", 0.3333, 0.0, 0.127], ["C", 0.1667, 0.1667, 0.127], ["C", 0.3333, 0.5, 0.127], ["C", 0.5, 0.8333, 0.127], ["C", 0.5, 0.3333, 0.127], ["C", 0.6667, 0.6667, 0.127], ["C", 0.8333, 0.0, 0.127], ["C", 0.6667, 0.1667, 0.127], ["C", 0.8333, 0.5, 0.127], ["C", 0.0, 0.8333, 0.127], ["C", 0.0, 0.3333, 0.127], ["Si", 0.1667, 0.6667, 0.1693], ["Si", 0.3333, 0.0, 0.1693], ["Si", 0.1667, 0.1667, 0.1693], ["Si", 0.3333, 0.5, 0.1693], ["Si", 0.5, 0.8333, 0.1693], ["Si", 0.5, 0.3333, 0.1693], ["Si", 0.6667, 0.6667, 0.1693], ["Si", 0.8333, 0.0, 0.1693], ["Si", 0.6667, 0.1667, 0.1693], ["Si", 0.8333, 0.5, 0.1693], ["Si", 0.0, 0.8333, 0.1693], ["Si", 0.0, 0.3333, 0.1693], ["C", 1.0, 0.5, 0.1832], ["C", 0.1667, 0.8333, 0.1832], ["C", 0.0, 0.0, 0.1832], ["C", 0.1667, 0.3333, 0.1832], ["C", 0.3333, 0.6667, 0.1832], ["C", 0.3333, 0.1667, 0.1832], ["C", 0.5, 0.5, 0.1832], ["C", 0.6667, 0.8333, 0.1832], ["C", 0.5, 1.0, 0.1832], ["C", 0.6667, 0.3333, 0.1832], ["C", 0.8333, 0.6667, 0.1832], ["C", 0.8333, 0.1667, 0.1832], ["Si", 1.0, 0.5, 0.2257], ["Si", 0.1667, 0.8333, 0.2257], ["Si", 0.0, 0.0, 0.2257], ["Si", 0.1667, 0.3333, 0.2257], ["Si", 0.3333, 0.6667, 0.2257], ["Si", 0.3333, 0.1667, 0.2257], ["Si", 0.5, 0.5, 0.2257], ["Si", 0.6667, 0.8333, 0.2257], ["Si", 0.5, 1.0, 0.2257], ["Si", 0.6667, 0.3333, 0.2257], ["Si", 0.8333, 0.6667, 0.2257], ["Si", 0.8333, 0.1667, 0.2257], ["C", 0.1667, 0.6667, 0.2398], ["C", 0.3333, 0.0, 0.2398], ["C", 0.1667, 0.1667, 0.2398], ["C", 0.3333, 0.5, 0.2398], ["C", 0.5, 0.8333, 0.2398], ["C", 0.5, 0.3333, 0.2398], ["C", 0.6667, 0.6667, 0.2398], ["C", 0.8333, 0.0, 0.2398], ["C", 0.6667, 0.1667, 0.2398], ["C", 0.8333, 0.5, 0.2398], ["C", 0.0, 0.8333, 0.2398], ["C", 0.0, 0.3333, 0.2398], ["H", 0.1667, 0.6667, 0.2638], ["H", 0.3333, 0.0, 0.2638], ["H", 0.1667, 0.1667, 0.2638], ["H", 0.3333, 0.5, 0.2638], ["H", 0.5, 0.8333, 0.2638], ["H", 0.5, 0.3333, 0.2638], ["H", 0.6667, 0.6667, 0.2638], ["H", 0.8333, 0.0, 0.2638], ["H", 0.6667, 0.1667, 0.2638], ["H", 0.8333, 0.5, 0.2638], ["H", 0.0, 0.8333, 0.2638], ["H", 0.0, 0.3333, 0.2638], ["Al", 0.0767, 0.9021, 0.9393], ["Al", 0.8181, 0.4946, 0.672], ["O", 0.9255, 0.0466, 0.771], ["O", 0.5255, 0.2273, 0.6979], ["Al", 0.8682, 0.2646, 0.9111], ["Al", 0.0482, 0.9194, 0.6773], ["O", 0.3312, 0.0864, 0.8617], ["O", 0.8701, 0.7583, 0.7558], ["O", 0.5015, 0.0077, 0.9621], ["Al", 0.511, 0.5414, 0.889], ["O", 0.7241, 0.3509, 0.8544], ["Al", 0.6376, 0.499, 0.9504], ["O", 0.5807, 0.0651, 0.8508], ["O", 0.8453, 0.8662, 0.8193], ["O", 0.1634, 0.6175, 0.8033], ["O", 0.5708, 0.8637, 0.809], ["O", 0.1983, 0.2303, 0.8661], ["O", 0.3295, 0.6733, 0.9624], ["Al", 0.1438, 0.2539, 0.6957], ["O", 0.6435, 0.5226, 0.9118], ["Al", 0.3659, 0.2592, 0.8472], ["O", 0.6578, 0.5635, 0.8145], ["O", 0.8284, 0.4166, 0.9111], ["O", 0.8489, 0.3674, 0.6968], ["O", 0.6478, 0.0181, 0.6953], ["O", 0.3468, 0.3647, 0.6976], ["O", 0.3418, 0.9423, 0.8104], ["O", 0.3945, 0.2178, 0.7473], ["O", 0.1087, 0.7188, 0.8606], ["Al", 0.485, 0.4712, 0.7968], ["O", 0.1547, 0.3422, 0.6532], ["O", 0.3927, 0.5546, 0.8144], ["O", 0.9805, 0.4847, 0.6513], ["O", 0.5591, 0.1387, 0.7857], ["Al", 0.745, 0.2837, 0.7801], ["O", 0.0061, 0.5172, 0.9633], ["O", 0.6614, 0.356, 0.9637], ["O", 0.1646, 0.4789, 0.856], ["O", 0.8196, 0.178, 0.6501], ["Al", 0.4645, 0.0515, 0.8805], ["O", 0.1086, 0.3185, 0.8018], ["O", 0.8499, 0.4638, 0.7994], ["Al", 0.8261, 0.997, 0.6755], ["O", 0.8982, 0.2992, 0.7584], ["O", 0.6642, 0.8662, 0.962], ["Al", 0.2234, 0.4862, 0.9331], ["O", 0.5252, 0.2059, 0.9056], ["O", 0.0519, 0.5987, 0.7442], ["O", 0.3613, 0.1726, 0.9645], ["O", 0.6948, 0.3692, 0.7517], ["Al", 0.3569, 0.2028, 0.6854], ["Al", 0.9754, 0.3297, 0.6724], ["Al", 0.4794, 0.7275, 0.834], ["O", 0.3217, 0.8134, 0.7031], ["O", 0.5058, 0.0142, 0.651], ["Al", 0.4027, 0.0962, 0.9349], ["O", 0.1879, 0.3692, 0.9635], ["O", 0.1962, 0.6357, 0.9146], ["O", 0.4977, 0.5043, 0.6498], ["O", 0.508, 0.3989, 0.8673], ["Al", 0.2128, 0.6428, 0.8756], ["O", 0.0063, 0.9221, 0.8743], ["O", 0.4994, 0.5121, 0.9656], ["Al", 0.9161, 0.5638, 0.9375], ["O", 0.1599, 0.0476, 0.792], ["O", 0.4896, 0.6819, 0.699], ["Al", 0.9785, 0.4172, 0.7277], ["Nb", 0.9571, 0.9017, 0.7855], ["O", 0.2155, 0.0423, 0.9182], ["O", 0.5209, 0.4972, 0.758], ["O", 0.9738, 0.9964, 0.6494], ["O", 0.3808, 0.9314, 0.9119], ["O", 0.6824, 0.334, 0.6505], ["Al", 0.1986, 0.7791, 0.8244], ["Al", 0.1735, 0.0636, 0.8815], ["O", 0.9982, 0.9724, 0.9623], ["Al", 0.7663, 0.4959, 0.8301], ["Al", 0.0933, 0.3135, 0.8752], ["Al", 0.0128, 0.6066, 0.7833], ["O", 0.9538, 0.1645, 0.6925], ["O", 0.8229, 0.6355, 0.8582], ["Al", 0.9818, 0.7524, 0.8781], ["O", 0.8267, 0.1753, 0.9629], ["O", 0.7314, 0.5466, 0.7047], ["Al", 0.6542, 0.3795, 0.8907], ["O", 0.1714, 0.0952, 0.6954], ["O", 0.1513, 0.8744, 0.6514], ["Nb", 0.3352, 0.0756, 0.7766], ["O", 0.7073, 0.0956, 0.9114], ["O", 0.4059, 0.2893, 0.8091], ["O", 0.0626, 0.3442, 0.9128], ["O", 0.9031, 0.2329, 0.8702], ["Al", 0.9461, 0.2061, 0.7858], ["O", 0.8416, 0.6464, 0.6506], ["O", 0.3512, 0.182, 0.648], ["Al", 0.2963, 0.7874, 0.9385], ["Al", 0.2017, 0.4851, 0.8166], ["Al", 0.8518, 0.7323, 0.7167], ["Al", 0.7327, 0.7161, 0.8398], ["Al", 0.6374, 0.1711, 0.6753], ["O", 0.6693, 0.8673, 0.6517], ["Al", 0.3882, 0.5269, 0.675], ["O", 0.5856, 0.6944, 0.8617], ["O", 0.8207, 0.6358, 0.9626], ["O", 0.0413, 0.7643, 0.8023], ["Al", 0.6741, 0.0229, 0.9467], ["Nb", 0.4834, 0.8373, 0.6833], ["O", 0.3536, 0.6629, 0.652], ["Al", 0.7637, 0.2077, 0.8472], ["O", 0.1846, 0.8419, 0.9618], ["O", 0.2503, 0.916, 0.7514], ["O", 0.3514, 0.7601, 0.8512], ["O", 0.8629, 0.8749, 0.6962], ["Al", 0.5308, 0.9998, 0.8124], ["O", 0.3583, 0.5178, 0.906], ["O", 0.7983, 0.1915, 0.8092], ["O", 0.1153, 0.4136, 0.7055], ["Al", 0.1681, 0.7753, 0.7248], ["O", 0.0304, 0.7776, 0.7042], ["O", 0.9907, 0.7338, 0.9175], ["Nb", 0.5679, 0.3949, 0.7309]]}, "structure_after_r2scan": {"lattice_angstrom": [[9.228, 5.328, 0.0], [-9.228, 5.328, 0.0], [0.0, 0.0, 44.626]], "sites_fractional": [["Si", 0.9966, 0.4979, 0.6145], ["Si", 0.1627, 0.839, 0.6161], ["Si", 0.9947, 0.9955, 0.6129], ["Si", 0.1606, 0.3278, 0.6149], ["Si", 0.3337, 0.6624, 0.6153], ["Si", 0.3344, 0.1671, 0.6125], ["Si", 0.5002, 0.4988, 0.6139], ["Si", 0.6661, 0.8361, 0.6151], ["Si", 0.4954, 0.9988, 0.6139], ["Si", 0.6647, 0.3312, 0.6128], ["Si", 0.833, 0.6618, 0.6149], ["Si", 0.8262, 0.1661, 0.6125], ["C", 0.1662, 0.6679, 0.6031], ["C", 0.3309, 0.9982, 0.5997], ["C", 0.1636, 0.1641, 0.6004], ["C", 0.3292, 0.4953, 0.6007], ["C", 0.4973, 0.8314, 0.601], ["C", 0.501, 0.3346, 0.5991], ["C", 0.6675, 0.6687, 0.6013], ["C", 0.8305, 0.001, 0.5998], ["C", 0.6608, 0.1639, 0.5991], ["C", 0.8319, 0.4972, 0.5994], ["C", 0.9958, 0.8302, 0.5997], ["C", 0.9974, 0.3321, 0.6002], ["Si", 0.1667, 0.6672, 0.5589], ["Si", 0.3327, 0.9991, 0.5577], ["Si", 0.166, 0.1664, 0.5578], ["Si", 0.3322, 0.4988, 0.5581], ["Si", 0.4993, 0.8327, 0.5581], ["Si", 0.5007, 0.3339, 0.5573], ["Si", 0.6674, 0.6675, 0.5584], ["Si", 0.8326, 0.9998, 0.5575], ["Si", 0.6652, 0.166, 0.5572], ["Si", 0.8331, 0.4996, 0.5575], ["Si", 0.9992, 0.8324, 0.5578], ["Si", 0.9998, 0.3332, 0.5577], ["C", 0.1667, 0.5, 0.5437], ["C", 0.3333, 0.8333, 0.5437], ["C", 0.1667, 1.0, 0.5437], ["C", 0.3333, 0.3333, 0.5437], ["C", 0.5, 0.6667, 0.5437], ["C", 0.5, 0.1667, 0.5437], ["C", 0.6667, 0.5, 0.5437], ["C", 0.8333, 0.8333, 0.5437], ["C", 0.6667, 1.0, 0.5437], ["C", 0.8333, 0.3333, 0.5437], ["C", 0.0, 0.6667, 0.5437], ["C", 0.0, 0.1667, 0.5437], ["Si", 0.1667, 0.5, 0.5012], ["Si", 0.3333, 0.8333, 0.5012], ["Si", 0.1667, 1.0, 0.5012], ["Si", 0.3333, 0.3333, 0.5012], ["Si", 0.5, 0.6667, 0.5012], ["Si", 0.5, 0.1667, 0.5012], ["Si", 0.6667, 0.5, 0.5012], ["Si", 0.8333, 0.8333, 0.5012], ["Si", 0.6667, 1.0, 0.5012], ["Si", 0.8333, 0.3333, 0.5012], ["Si", 0.0, 0.6667, 0.5012], ["Si", 0.0, 0.1667, 0.5012], ["C", 0.1667, 0.6667, 0.4871], ["C", 0.3333, 0.0, 0.4871], ["C", 0.1667, 0.1667, 0.4871], ["C", 0.3333, 0.5, 0.4871], ["C", 0.5, 0.8333, 0.4871], ["C", 0.5, 0.3333, 0.4871], ["C", 0.6667, 0.6667, 0.4871], ["C", 0.8333, 0.0, 0.4871], ["C", 0.6667, 0.1667, 0.4871], ["C", 0.8333, 0.5, 0.4871], ["C", 0.0, 0.8333, 0.4871], ["C", 0.0, 0.3333, 0.4871], ["Si", 0.1667, 0.6667, 0.4448], ["Si", 0.3333, 0.0, 0.4448], ["Si", 0.1667, 0.1667, 0.4448], ["Si", 0.3333, 0.5, 0.4448], ["Si", 0.5, 0.8333, 0.4448], ["Si", 0.5, 0.3333, 0.4448], ["Si", 0.6667, 0.6667, 0.4448], ["Si", 0.8333, 0.0, 0.4448], ["Si", 0.6667, 0.1667, 0.4448], ["Si", 0.8333, 0.5, 0.4448], ["Si", 0.0, 0.8333, 0.4448], ["Si", 0.0, 0.3333, 0.4448], ["C", 1.0, 0.5, 0.4308], ["C", 0.1667, 0.8333, 0.4308], ["C", 0.0, 0.0, 0.4308], ["C", 0.1667, 0.3333, 0.4308], ["C", 0.3333, 0.6667, 0.4308], ["C", 0.3333, 0.1667, 0.4308], ["C", 0.5, 0.5, 0.4308], ["C", 0.6667, 0.8333, 0.4308], ["C", 0.5, 1.0, 0.4308], ["C", 0.6667, 0.3333, 0.4308], ["C", 0.8333, 0.6667, 0.4308], ["C", 0.8333, 0.1667, 0.4308], ["Si", 1.0, 0.5, 0.3884], ["Si", 0.1667, 0.8333, 0.3884], ["Si", 0.0, 0.0, 0.3884], ["Si", 0.1667, 0.3333, 0.3884], ["Si", 0.3333, 0.6667, 0.3884], ["Si", 0.3333, 0.1667, 0.3884], ["Si", 0.5, 0.5, 0.3884], ["Si", 0.6667, 0.8333, 0.3884], ["Si", 0.5, 1.0, 0.3884], ["Si", 0.6667, 0.3333, 0.3884], ["Si", 0.8333, 0.6667, 0.3884], ["Si", 0.8333, 0.1667, 0.3884], ["C", 0.1667, 0.6667, 0.3743], ["C", 0.3333, 0.0, 0.3743], ["C", 0.1667, 0.1667, 0.3743], ["C", 0.3333, 0.5, 0.3743], ["C", 0.5, 0.8333, 0.3743], ["C", 0.5, 0.3333, 0.3743], ["C", 0.6667, 0.6667, 0.3743], ["C", 0.8333, 0.0, 0.3743], ["C", 0.6667, 0.1667, 0.3743], ["C", 0.8333, 0.5, 0.3743], ["C", 0.0, 0.8333, 0.3743], ["C", 0.0, 0.3333, 0.3743], ["H", 0.1667, 0.6667, 0.3503], ["H", 0.3333, 0.0, 0.3503], ["H", 0.1667, 0.1667, 0.3503], ["H", 0.3333, 0.5, 0.3503], ["H", 0.5, 0.8333, 0.3503], ["H", 0.5, 0.3333, 0.3503], ["H", 0.6667, 0.6667, 0.3503], ["H", 0.8333, 0.0, 0.3503], ["H", 0.6667, 0.1667, 0.3503], ["H", 0.8333, 0.5, 0.3503], ["H", 0.0, 0.8333, 0.3503], ["H", 0.0, 0.3333, 0.3503], ["Si", 0.0028, 0.501, 0.0007], ["Si", 0.1704, 0.831, 0.0011], ["Si", 0.0011, 0.9951, 0.9978], ["Si", 0.1711, 0.3372, 0.9992], ["Si", 0.3359, 0.6682, 0.0004], ["Si", 0.3389, 0.169, 0.9991], ["Si", 0.4964, 0.5022, 0.0018], ["Si", 0.6675, 0.8375, 0.9989], ["Si", 0.5006, 0.0027, 0.0007], ["Si", 0.6697, 0.3383, 0.0001], ["Si", 0.8324, 0.6634, 0.0008], ["Si", 0.8376, 0.1701, 0.9984], ["C", 0.1691, 0.6666, 0.0146], ["C", 0.3339, 1.0, 0.0141], ["C", 0.1682, 0.166, 0.012], ["C", 0.3333, 0.5025, 0.0152], ["C", 0.5015, 0.8361, 0.0141], ["C", 0.502, 0.3358, 0.0144], ["C", 0.6685, 0.6704, 0.0136], ["C", 0.8375, 0.0022, 0.0127], ["C", 0.6691, 0.1698, 0.0131], ["C", 0.8358, 0.5005, 0.015], ["C", 0.0017, 0.8302, 0.0134], ["C", 0.002, 0.3338, 0.0134], ["Si", 0.1671, 0.6666, 0.0567], ["Si", 0.3333, 0.9998, 0.0565], ["Si", 0.1666, 0.1664, 0.0553], ["Si", 0.3331, 0.5004, 0.0568], ["Si", 0.5002, 0.8337, 0.0563], ["Si", 0.5002, 0.3335, 0.0564], ["Si", 0.6672, 0.6679, 0.0562], ["Si", 0.8345, 0.0007, 0.0555], ["Si", 0.6673, 0.1674, 0.056], ["Si", 0.8336, 0.4999, 0.0568], ["Si", 0.0001, 0.8325, 0.0562], ["Si", 0.9999, 0.3328, 0.056], ["C", 0.1667, 0.5, 0.0704], ["C", 0.3333, 0.8333, 0.0704], ["C", 0.1667, 1.0, 0.0704], ["C", 0.3333, 0.3333, 0.0704], ["C", 0.5, 0.6667, 0.0704], ["C", 0.5, 0.1667, 0.0704], ["C", 0.6667, 0.5, 0.0704], ["C", 0.8333, 0.8333, 0.0704], ["C", 0.6667, 1.0, 0.0704], ["C", 0.8333, 0.3333, 0.0704], ["C", 0.0, 0.6667, 0.0704], ["C", 0.0, 0.1667, 0.0704], ["Si", 0.1667, 0.5, 0.1128], ["Si", 0.3333, 0.8333, 0.1128], ["Si", 0.1667, 1.0, 0.1128], ["Si", 0.3333, 0.3333, 0.1128], ["Si", 0.5, 0.6667, 0.1128], ["Si", 0.5, 0.1667, 0.1128], ["Si", 0.6667, 0.5, 0.1128], ["Si", 0.8333, 0.8333, 0.1128], ["Si", 0.6667, 1.0, 0.1128], ["Si", 0.8333, 0.3333, 0.1128], ["Si", 0.0, 0.6667, 0.1128], ["Si", 0.0, 0.1667, 0.1128], ["C", 0.1667, 0.6667, 0.127], ["C", 0.3333, 0.0, 0.127], ["C", 0.1667, 0.1667, 0.127], ["C", 0.3333, 0.5, 0.127], ["C", 0.5, 0.8333, 0.127], ["C", 0.5, 0.3333, 0.127], ["C", 0.6667, 0.6667, 0.127], ["C", 0.8333, 0.0, 0.127], ["C", 0.6667, 0.1667, 0.127], ["C", 0.8333, 0.5, 0.127], ["C", 0.0, 0.8333, 0.127], ["C", 0.0, 0.3333, 0.127], ["Si", 0.1667, 0.6667, 0.1693], ["Si", 0.3333, 0.0, 0.1693], ["Si", 0.1667, 0.1667, 0.1693], ["Si", 0.3333, 0.5, 0.1693], ["Si", 0.5, 0.8333, 0.1693], ["Si", 0.5, 0.3333, 0.1693], ["Si", 0.6667, 0.6667, 0.1693], ["Si", 0.8333, 0.0, 0.1693], ["Si", 0.6667, 0.1667, 0.1693], ["Si", 0.8333, 0.5, 0.1693], ["Si", 0.0, 0.8333, 0.1693], ["Si", 0.0, 0.3333, 0.1693], ["C", 1.0, 0.5, 0.1832], ["C", 0.1667, 0.8333, 0.1832], ["C", 0.0, 0.0, 0.1832], ["C", 0.1667, 0.3333, 0.1832], ["C", 0.3333, 0.6667, 0.1832], ["C", 0.3333, 0.1667, 0.1832], ["C", 0.5, 0.5, 0.1832], ["C", 0.6667, 0.8333, 0.1832], ["C", 0.5, 1.0, 0.1832], ["C", 0.6667, 0.3333, 0.1832], ["C", 0.8333, 0.6667, 0.1832], ["C", 0.8333, 0.1667, 0.1832], ["Si", 1.0, 0.5, 0.2257], ["Si", 0.1667, 0.8333, 0.2257], ["Si", 0.0, 0.0, 0.2257], ["Si", 0.1667, 0.3333, 0.2257], ["Si", 0.3333, 0.6667, 0.2257], ["Si", 0.3333, 0.1667, 0.2257], ["Si", 0.5, 0.5, 0.2257], ["Si", 0.6667, 0.8333, 0.2257], ["Si", 0.5, 1.0, 0.2257], ["Si", 0.6667, 0.3333, 0.2257], ["Si", 0.8333, 0.6667, 0.2257], ["Si", 0.8333, 0.1667, 0.2257], ["C", 0.1667, 0.6667, 0.2398], ["C", 0.3333, 0.0, 0.2398], ["C", 0.1667, 0.1667, 0.2398], ["C", 0.3333, 0.5, 0.2398], ["C", 0.5, 0.8333, 0.2398], ["C", 0.5, 0.3333, 0.2398], ["C", 0.6667, 0.6667, 0.2398], ["C", 0.8333, 0.0, 0.2398], ["C", 0.6667, 0.1667, 0.2398], ["C", 0.8333, 0.5, 0.2398], ["C", 0.0, 0.8333, 0.2398], ["C", 0.0, 0.3333, 0.2398], ["H", 0.1667, 0.6667, 0.2638], ["H", 0.3333, 0.0, 0.2638], ["H", 0.1667, 0.1667, 0.2638], ["H", 0.3333, 0.5, 0.2638], ["H", 0.5, 0.8333, 0.2638], ["H", 0.5, 0.3333, 0.2638], ["H", 0.6667, 0.6667, 0.2638], ["H", 0.8333, 0.0, 0.2638], ["H", 0.6667, 0.1667, 0.2638], ["H", 0.8333, 0.5, 0.2638], ["H", 0.0, 0.8333, 0.2638], ["H", 0.0, 0.3333, 0.2638], ["Al", 0.0587, 0.869, 0.9398], ["Al", 0.8167, 0.484, 0.6712], ["O", 0.922, 0.0094, 0.7714], ["O", 0.5221, 0.2182, 0.6974], ["Al", 0.8623, 0.228, 0.9122], ["Al", 0.0511, 0.9039, 0.6775], ["O", 0.3279, 0.0469, 0.8628], ["O", 0.8698, 0.7286, 0.7562], ["O", 0.5038, 0.0087, 0.9627], ["Al", 0.5079, 0.505, 0.8877], ["O", 0.7162, 0.3081, 0.8555], ["Al", 0.6355, 0.5004, 0.9503], ["O", 0.5727, 0.0239, 0.8515], ["O", 0.8444, 0.8305, 0.8203], ["O", 0.1567, 0.578, 0.8032], ["O", 0.5661, 0.8272, 0.8088], ["O", 0.1909, 0.187, 0.8656], ["O", 0.3323, 0.6724, 0.9639], ["Al", 0.1386, 0.2421, 0.6938], ["O", 0.6424, 0.4953, 0.9115], ["Al", 0.3614, 0.2179, 0.8478], ["O", 0.6555, 0.5253, 0.8152], ["O", 0.8227, 0.38, 0.9114], ["O", 0.836, 0.3419, 0.6961], ["O", 0.6371, 0.0111, 0.697], ["O", 0.3397, 0.3552, 0.6963], ["O", 0.3359, 0.903, 0.8104], ["O", 0.399, 0.188, 0.7483], ["O", 0.1052, 0.6785, 0.8612], ["Al", 0.4828, 0.4331, 0.7974], ["O", 0.1389, 0.3225, 0.6524], ["O", 0.3885, 0.5156, 0.8143], ["O", 0.9767, 0.4758, 0.6518], ["O", 0.5549, 0.104, 0.7867], ["Al", 0.7413, 0.2466, 0.7808], ["O", 0.0043, 0.5093, 0.9643], ["O", 0.682, 0.3692, 0.9629], ["O", 0.1555, 0.435, 0.8555], ["O", 0.8133, 0.1733, 0.6497], ["Al", 0.4633, 0.0154, 0.8826], ["O", 0.1052, 0.28, 0.8012], ["O", 0.8447, 0.4252, 0.8005], ["Al", 0.8319, 0.9752, 0.6752], ["O", 0.8932, 0.2632, 0.7583], ["O", 0.6605, 0.8547, 0.9627], ["Al", 0.2164, 0.4436, 0.9302], ["O", 0.5158, 0.1708, 0.9069], ["O", 0.0404, 0.5673, 0.7445], ["O", 0.3637, 0.166, 0.9636], ["O", 0.6993, 0.3375, 0.752], ["Al", 0.3537, 0.1952, 0.6848], ["Al", 0.9699, 0.3153, 0.6714], ["Al", 0.477, 0.6893, 0.8334], ["O", 0.3168, 0.7923, 0.704], ["O", 0.5056, 0.0059, 0.6512], ["Al", 0.3893, 0.0648, 0.9364], ["O", 0.1841, 0.3562, 0.9638], ["O", 0.1919, 0.5931, 0.9141], ["O", 0.5019, 0.498, 0.6499], ["O", 0.5037, 0.3595, 0.8677], ["Al", 0.2079, 0.5996, 0.8751], ["O", 0.0008, 0.8781, 0.8752], ["O", 0.4953, 0.5069, 0.9655], ["Al", 0.8859, 0.5199, 0.94], ["O", 0.1578, 0.0146, 0.7938], ["O", 0.5003, 0.6802, 0.6993], ["Al", 0.963, 0.3851, 0.7277], ["Nb", 0.9568, 0.8678, 0.7866], ["O", 0.2042, 0.0072, 0.9191], ["O", 0.5204, 0.4632, 0.7587], ["O", 0.9737, 0.9805, 0.6495], ["O", 0.3692, 0.8948, 0.9133], ["O", 0.6781, 0.3273, 0.6503], ["Al", 0.1939, 0.7399, 0.8247], ["Al", 0.1677, 0.0218, 0.8817], ["O", 0.9961, 0.96, 0.962], ["Al", 0.7596, 0.4536, 0.8313], ["Al", 0.0835, 0.2677, 0.8742], ["Al", 0.0058, 0.57, 0.784], ["O", 0.9464, 0.1458, 0.6916], ["O", 0.819, 0.5938, 0.8591], ["Al", 0.9774, 0.7089, 0.8794], ["O", 0.8216, 0.1637, 0.9613], ["O", 0.7332, 0.527, 0.7053], ["Al", 0.6479, 0.3415, 0.892], ["O", 0.1695, 0.0836, 0.6952], ["O", 0.1541, 0.8635, 0.6516], ["Nb", 0.3335, 0.0443, 0.7775], ["O", 0.6953, 0.0627, 0.9105], ["O", 0.4048, 0.2512, 0.8098], ["O", 0.0564, 0.3, 0.9121], ["O", 0.8947, 0.1882, 0.8704], ["Al", 0.9418, 0.1695, 0.7856], ["O", 0.8416, 0.6397, 0.651], ["O", 0.3486, 0.1757, 0.6477], ["Al", 0.2672, 0.7464, 0.938], ["Al", 0.1972, 0.4464, 0.8162], ["Al", 0.853, 0.7123, 0.717], ["Al", 0.7339, 0.6787, 0.8404], ["Al", 0.6455, 0.1651, 0.6746], ["O", 0.672, 0.8623, 0.6522], ["Al", 0.4021, 0.5267, 0.676], ["O", 0.5834, 0.6569, 0.8611], ["O", 0.8169, 0.6381, 0.9629], ["O", 0.0366, 0.7273, 0.8032], ["Al", 0.6618, 0.0045, 0.9469], ["Nb", 0.4828, 0.8318, 0.6838], ["O", 0.3569, 0.6556, 0.6526], ["Al", 0.7558, 0.1649, 0.8478], ["O", 0.1787, 0.8263, 0.9623], ["O", 0.2414, 0.8843, 0.7526], ["O", 0.3451, 0.7153, 0.8506], ["O", 0.866, 0.8567, 0.6969], ["Al", 0.5236, 0.961, 0.8129], ["O", 0.3534, 0.4771, 0.9043], ["O", 0.7947, 0.1535, 0.8095], ["O", 0.1031, 0.3938, 0.705], ["Al", 0.1613, 0.746, 0.7255], ["O", 0.0309, 0.7583, 0.7042], ["O", 0.9828, 0.6938, 0.919], ["Nb", 0.5741, 0.3669, 0.7315]]}, "definitions": "The barrier for holes is the channel's valence edge less the insulator's, and that for electrons is the insulator's conduction edge less the channel's. By our own rule, the glass's valence edge passes over one filled level for every 20 anions, which in oxides usually puts it 0.2 to 0.7 eV under the highest, and with nitrogen can put it further. Its conduction edge passes over up to as many empty levels that are spread over fewer than ten atoms.", "run_times": ["r²SCAN and HSE06 on the channel's crystal (8 atoms): 8 s on 16 vCPUs (Intel Xeon).", "melt, quench and vibrations of the glass with PET-MAD, 6 runs (120 atoms): 2,654 to 5,078 s each on 4 vCPUs (AMD EPYC).", "r²SCAN relaxation of the glass in the DFT code, 6 runs (120 atoms): 116 to 517 s each on 16 vCPUs (AMD EPYC, Intel Xeon).", "levels of the glass in the DFT code, once with HSE06 and twice with dielectric-dependent PBE0, 6 runs (120 atoms): 138 to 268 s each on 16 vCPUs (AMD EPYC).", "melt and quench of the insulator on the channel with PET-MAD, 10 runs (289 atoms): 871 to 1,598 s each on 16 vCPUs (AMD EPYC, Intel Xeon).", "r²SCAN relaxation of the stack in the DFT code, 10 runs (385 atoms): 199 to 617 s each on 16 vCPUs (AMD EPYC, Intel Xeon)."]}